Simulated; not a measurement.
{"title": "Ti dissolved in Nb₄N₃", "series": ["Guests in Nb₄N₃, between the sites", "Guests in Nb₄N₃, on the Nb site", "Ti in conducting nitrides, between the sites", "Ti in conducting nitrides, on a metal's site"], "method": "Plane-wave PAW DFT in our DFT code, in a neutral periodic cell of the ideal crystal, of fixed size, at 0 K, with no zero-point energy or spin–orbit coupling. The learned potential PET-OMat-S 1.0 proposed starting structures, and gives none of the values. r²SCAN relaxed them with quicker settings: a 2×2×2 k-mesh, a smearing of 0.2 eV, coarser grids, larger cores for a host's late metals, and plane waves that fade out around 390 eV. r²SCAN's energies are single points at those structures, on a 6×6×6 mesh (interpolated from a coarser one) with that cutoff at 510 eV and a search for lower electronic and magnetic states, and are extrapolated from a smearing of 0.1 eV to none. PBEsol, RPBE and optB86b-vdW gave single points on the coarse mesh, with spin only where r²SCAN has moments and with those structures stretched to each one's own lattice, and take r²SCAN's correction for the mesh. As a second code, VASP repeated r²SCAN's single points on the coarse mesh, at 600 eV and with its own PAW datasets, and takes the same correction. It's left out where its run seems to have lost the guest's moment, or didn't converge.", "definitions": "A solution energy is that of putting one guest atom in the crystal, and is positive where that costs energy. The guest comes from hexagonal close-packed Ti. A removed host atom goes to a reservoir at either of two limits. Each is where the host meets that pure element (body-centred cubic Nb; N₂ gas) or, if that comes first, where the other element's vacancies cost nothing. Each method has its own limits, which are named as in r²SCAN. These are outer bounds, which ignore antisites, the host's other compounds and any that the guest would form. A relaxation volume is by how much the defect would swell the crystal at a fixed shape (which the bulk modulus also assumes), from the cell's pressure. The strain energy is roughly what that swelling would take off the solution energy, and hasn't been taken off. A route's highest saddle includes the making of any vacancy, and so is its activation energy in equilibrium, along its easiest direction. Routes and sites that aren't listed aren't compared, and may be lower.", "known_errors": "These solution energies haven't been checked against measurements. Interstitials' barriers in compounds haven't been checked against measurements. In compounds, activation energies were on average 51% off the measured ones, and 9 of 10 were too high. That misses our mark for the values. In tests, a final mesh 1.6 times as dense moved 9 solution energies by 0.03 eV on average (0.9% of their size, and 0.06 eV at most). Cells of twice the size moved 15 solution energies by 0.05 eV on average (1.4% of their size, and 0.19 eV at most). VASP in our DFT code's place moved 9 solution energies by 0.01 eV on average (0.3% of their size, and 0.03 eV at most).", "host": {"name": "Nb₄N₃", "structure": "Nb₄N₃ type, which is rock salt with ordered vacancies on a quarter of the nitrogen sites", "space_group": "I4/mmm (139)", "r²SCAN lattice constants, Å": [4.396, 4.396, 8.615], "r²SCAN bulk modulus, GPa": 299, "supercell": "112 sites, at least 12.31 Å from their images", "formation energy, eV per atom": {"r²SCAN": -1.13, "PBEsol": -1.17, "RPBE": -0.84, "optB86b-vdW": -1.16, "r²SCAN in VASP": -1.14}, "r²SCAN mean Bader charges, e": {"Nb": 1.36, "N": -1.82}, "r²SCAN chemical potentials, in eV from the pure elements'": {"Nb-rich (where N vacancies cost nothing)": {"Nb": -0.1, "N": -2.51}, "N-rich (where Nb vacancies cost nothing)": {"Nb": -1.73, "N": -0.34}}}, "sites": {"on the Nb site": {"solution energy, eV": {"against pure Nb": {"r²SCAN": -1.22, "PBEsol": -1.15, "RPBE": -1.12, "optB86b-vdW": -1.16, "r²SCAN in VASP": -1.22}, "Nb-rich (where N vacancies cost nothing)": {"r²SCAN": -1.32, "PBEsol": -1.16, "RPBE": -1.2, "optB86b-vdW": -1.18, "r²SCAN in VASP": -1.32}, "N-rich (where Nb vacancies cost nothing)": {"r²SCAN": -2.95, "PBEsol": -3.2, "RPBE": -2.57, "optB86b-vdW": -3.19, "r²SCAN in VASP": -2.95}}, "agreement": "r²SCAN, PBEsol, RPBE and optB86b-vdW put its value against pure Nb from -1.22 to -1.12 eV, a spread of 8% of r²SCAN's value.", "in r²SCAN": {"guest's nearest atoms' distances, Å": {"N": [2.11, 2.14, 2.14, 2.14, 2.14]}, "guest's Bader charge, e": 1.65, "guest's Bader volume, Å³": 8.9, "guest's moment, μB": 0.0, "relaxation volume, Å³": -1.9, "those distances in the perfect crystal, Å": {"N": [2.2, 2.2, 2.2, 2.2, 2.23]}, "guest's distance from the site, Å": 0.11, "largest move of a host atom, Å": 0.06, "strain energy of the fixed cell, eV": 0.0, "atoms around the guest (x y z from it, Å)": "N 0.00 0.00 2.11; N -2.14 0.00 -0.05; N 0.00 -2.14 -0.05; N 0.00 2.14 -0.05; N 2.14 0.00 -0.05; Nb -2.20 0.00 2.11; Nb 0.00 2.20 2.11; Nb 0.00 -2.20 2.11; Nb 2.20 0.00 2.11; Nb -2.19 -2.20 0.04; Nb -2.19 2.19 0.04; Nb 2.20 -2.19 0.04; Nb 2.19 2.20 0.04; Nb 0.00 2.21 -2.19; Nb -2.21 0.00 -2.20; Nb 2.21 0.00 -2.19; Nb 0.00 -2.21 -2.19", "each Wyckoff site's energy over the lowest, with the quicker settings, eV": [["4c", 0.43], ["4e", 0.0]]}}, "added, as an interstitial": {"solution energy, eV": {"r²SCAN": 5.62, "PBEsol": 5.43, "RPBE": 5.46, "optB86b-vdW": 5.32, "r²SCAN in VASP": 5.62}, "agreement": "r²SCAN, PBEsol, RPBE and optB86b-vdW put it from 5.32 to 5.62 eV, a spread of 5% of r²SCAN's value.", "in r²SCAN": {"form": "The guest lies off the sites, 1.72 Å from the nearest.", "guest's nearest atoms' distances, Å": {"N": [2.18, 2.18, 2.24], "Nb": [2.29, 2.29, 2.32, 2.79]}, "guest's Bader charge, e": 0.87, "guest's Bader volume, Å³": 9.3, "guest's moment, μB": 0.0, "relaxation volume, Å³": 15.9, "atoms around the guest (x y z from it, Å)": "N -1.49 -0.59 1.48; N 0.59 1.49 1.48; N -1.53 1.53 -0.58; Nb 0.76 2.01 -0.81; Nb -2.01 -0.76 -0.81; Nb 0.90 -0.90 1.94; Nb 0.55 -0.55 -2.68; Nb -1.60 1.60 1.70; Nb 0.55 -2.72 -0.59; Nb 2.72 -0.55 -0.59; N 2.85 1.65 -0.59; N -1.65 -2.85 -0.59; N 2.92 -0.61 1.57; N 0.61 -2.92 1.57; N 0.63 1.68 -2.86; N -1.68 -0.63 -2.86", "strain energy of the fixed cell, eV": 0.18}}}, "compared": {"Nb-rich (where N vacancies cost nothing)": {"lowest of these sites": {"r²SCAN": "Nb site", "PBEsol": "Nb site", "RPBE": "Nb site", "optB86b-vdW": "Nb site", "r²SCAN in VASP": "Nb site"}, "each route's highest saddle over the guest on its lowest site, eV": {"as an interstitial": {"r²SCAN": 8.86, "PBEsol": 8.69, "RPBE": 8.47, "optB86b-vdW": 8.51, "r²SCAN in VASP": 8.88}, "by Nb vacancies": {"r²SCAN": 5.17, "PBEsol": 5.81, "RPBE": 4.61, "optB86b-vdW": 5.58, "r²SCAN in VASP": 5.17}}, "lowest of these routes": {"r²SCAN": "by Nb vacancies", "PBEsol": "by Nb vacancies", "RPBE": "by Nb vacancies", "optB86b-vdW": "by Nb vacancies", "r²SCAN in VASP": "by Nb vacancies"}}, "N-rich (where Nb vacancies cost nothing)": {"lowest of these sites": {"r²SCAN": "Nb site", "PBEsol": "Nb site", "RPBE": "Nb site", "optB86b-vdW": "Nb site", "r²SCAN in VASP": "Nb site"}, "each route's highest saddle over the guest on its lowest site, or in a pair with a vacancy where that lies lower, eV": {"as an interstitial": {"r²SCAN": 10.5, "PBEsol": 10.73, "RPBE": 9.85, "optB86b-vdW": 10.52, "r²SCAN in VASP": 10.52}, "by Nb vacancies": {"r²SCAN": 3.55, "PBEsol": 3.77, "RPBE": 3.24, "optB86b-vdW": 3.57, "r²SCAN in VASP": 3.55}}, "such a pair's depth under the lowest site, with its vacancy paid for and with no clusters, eV": {"on Nb sites": {"r²SCAN": 0.01, "PBEsol": -0.16, "RPBE": 0.0, "optB86b-vdW": -0.04, "r²SCAN in VASP": 0.01}}, "lowest of these routes": {"r²SCAN": "by Nb vacancies", "PBEsol": "by Nb vacancies", "RPBE": "by Nb vacancies", "optB86b-vdW": "by Nb vacancies", "r²SCAN in VASP": "by Nb vacancies"}}}, "run_times": ["r²SCAN relaxation of the perfect supercell, in our DFT code (112 atoms): 61 s on 16 vCPUs (AMD EPYC).", "r²SCAN single points at the full cutoff, on the fine mesh with a search for lower electronic states, and on the coarse mesh, in our DFT code, 2 runs (112 atoms): 877 to 1,888 s each on 16 vCPUs (AMD EPYC, Intel Xeon).", "single points in PBEsol, RPBE, optB86b-vdW, in our DFT code, 2 runs (112 atoms): 143 to 469 s each on 8 vCPUs (AMD EPYC, Intel Xeon).", "relaxations of a reference crystal or molecule in each functional, in our DFT code, 8 runs (1 to 7 atoms): 7 to 106 s each on 8 vCPUs (AMD EPYC).", "a search for single sites' forms with the learned potential PET-OMat-S 1.0, which only proposes structures (112 atoms): 106 s on 4 vCPUs (AMD EPYC).", "r²SCAN relaxations of one site, in our DFT code (112 atoms): 465 s on 8 vCPUs (AMD EPYC).", "a search for forms and paths with the learned potential PET-OMat-S 1.0, which only proposes structures, 2 runs (113 atoms): 688 to 1,233 s each on 8 vCPUs (AMD EPYC, Intel Xeon).", "a stretch of the search for the lowest path, which is many r²SCAN relaxations and elastic bands, in our DFT code, 5 runs (113 atoms): 2,887 to 5,875 s each on 16 vCPUs (AMD EPYC, Intel Xeon).", "a stretch of the search for the lowest path, which is many r²SCAN relaxations and elastic bands, in our DFT code, 2 runs (113 atoms): 104 to 439 s each on one H100.", "r²SCAN single points at the full cutoff, on the fine mesh with a search for lower electronic states, and on the coarse mesh, in our DFT code, 7 runs (113 atoms): 41 to 58 s each on one H100.", "single points in PBEsol, RPBE, optB86b-vdW, in our DFT code (113 atoms): 48 s on one H100.", "single points in HSE06, in our DFT code (113 atoms): 46 s on one H100."]}